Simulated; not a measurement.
{"formula": "MgO", "space_group": "Fm-3m", "property": "a dopant's or impurity's charge states, levels and formation energy", "of": {"defect": "In on Mg's site"}, "series": ["Guests on Mg's site in MgO (Fm-3m)", "In on Mg's site in different crystals"], "results": {"r²SCAN": {"method": {"name": "r²SCAN supercell at one k-point, searched from several starting structures in PBEsol, corrected for its size, and set against HSE06's band edges, with the energies of the states that are stable or nearly so from a larger supercell of 160 atoms", "program": "VASP 6.6.1 for the supercells and the alignment of the band edges, and our DFT code for the host's permittivities, gap in HSE06 and competing phases, with our own scripts for the search, the relaxations and the size correction", "known_error": "As it's run here, 16 levels of single donors were 0.12 eV from measured ones on average, or 39% of their mean depth. It gave no value for 4 more, which may be the harder ones. The tests of the method as it's run here weren't blind: the calculation, and our rules for which values count, were refined after results on those cases had been seen, though nothing was fitted to them. With earlier builds and no larger supercell, a blind test missed our pass mark on 20 donors, whose depths were 0.15 eV from measured ones on average (75% of the mean depth). Formation energies were checked only for 8 interstitial 3d metals in Si, and were 0.43 eV (16%) from measured ones on average, and mostly too low.", "formation_energies": "They are VASP's, all lowered by 0.15 eV, which is our DFT code's difference from it on single points at a charge of +1, each with its own elements. That is because VASP's PAW files here are lighter."}, "values": {"host_band_gap_in_HSE06_eV": 6.54, "stable_charges": [1, 0], "further_charges_may_be_stable": true, "transition_levels": [{"charges": "+1/0", "above_valence_band_eV": null, "below_conduction_band_eV": null}], "formation_energy_with_fermi_level_at_valence_band_top_eV": {"+1": -2.53, "0": null, "-1": 9.24}, "formation_energy_with_fermi_level_in_mid_gap_eV": 0.74, "growth_for_these_energies": {"favours_the_defect": "most", "chemical_potentials_from_elements_at_0_K_eV": {"In": -0.02, "Mg": -2.87}, "in_equilibrium_with": ["solid InO from Alexandria"]}, "unpaired_electrons": {"+1": 0, "0": 1}}, "bader_charges": {"method": "Bader's partition of r²SCAN's density in our DFT code, on VASP's structures and spins, in units of e. They are usually much smaller than formal charges.", "by_the_cell's_charge": {"+1": {"guest": 1.89, "atom_that_it_replaces": 1.74, "nearest_neighbours": [{"element": "O", "count": 6, "mean_charge": -1.63, "in_the_perfect_crystal": -1.74}]}}}, "second_code": {"method": "Our DFT code repeated the stable states in r²SCAN as single points on VASP's structures and spins, with its own PAW files and its own energies of the elements. It then searched each for a lower electronic state, with the spin free and the atoms held. The structures, the band edges, any change in a larger supercell and any hydrogen-like estimate are taken from the first calculation, so those aren't checked. For a localised carrier only the closed shell at its structure was repeated, since its energy is taken from that.", "formation_energy_from_the_elements_in_mid_gap": {"VASP_eV": 3.74, "dft_eV": 3.59, "difference_as_percent": -4.0}, "search_by_charge": {"+1": "It found no state more than 0.05 eV lower."}}}, "HSE06": {"method": {"name": "HSE06 supercell at one k-point, with the atoms relaxed from where r²SCAN left them after a search in PBEsol, and corrected for its size, with r²SCAN's changes of energy in a larger supercell of 160 atoms", "program": "Our DFT code, after the semilocal runs in VASP 6.6.1, with our own scripts for the search, the relaxations and the size correction", "known_error": "As it's run here, 19 levels of single donors were 0.10 eV from measured ones on average, or 32% of their mean depth. It gave no value for 1 more, which may be the harder ones. The tests of the method as it's run here weren't blind: the calculation, and our rules for which values count, were refined after results on those cases had been seen, though nothing was fitted to them. With an earlier build of VASP, no larger supercell and the atoms held, a blind test missed our pass mark on 20 donors, whose depths were 0.13 eV from measured ones on average (59% of the mean depth)."}, "values": {"host_band_gap_eV": 6.54, "stable_charges": [1, -1], "further_charges_may_be_stable": true, "transition_levels": [{"charges": "+1/-1", "above_valence_band_eV": 5.85, "below_conduction_band_eV": 0.69}]}}, "DD-RSH-CAM": {"method": {"name": "DD-RSH-CAM supercell at one k-point, with the atoms relaxed from where r²SCAN left them after a search in PBEsol, and corrected for its size, with r²SCAN's changes of energy in a larger supercell of 160 atoms", "program": "Our DFT code, after the semilocal runs in VASP 6.6.1, with our own scripts for the search, the relaxations and the size correction", "known_error": "As it's run here, 20 levels of single donors were 0.15 eV from measured ones on average, or 50% of their mean depth, and mostly too deep. The tests of the method as it's run here weren't blind: the calculation, and our rules for which values count, were refined after results on those cases had been seen, though nothing was fitted to them. With an earlier build of VASP, no larger supercell and the atoms held, a blind test missed our pass mark on 17 donors, whose depths were 0.19 eV from measured ones on average (79% of the mean depth)."}, "values": {"host_band_gap_eV": 8.53, "stable_charges": [1, -1], "further_charges_may_be_stable": true, "transition_levels": [{"charges": "+1/-1", "above_valence_band_eV": 7.39, "below_conduction_band_eV": 1.14}]}}}, "agreement": "The functionals r²SCAN, HSE06 and DD-RSH-CAM agree that this defect can turn positive (a donor level), but not on whether it can also turn negative (an acceptor level): in r²SCAN it is stable at a charge of +1 and 0; in HSE06 and DD-RSH-CAM at +1 and −1. A level counts here however deep it is, and needn't dope the crystal. Further charges may be stable in each. The one level that can be compared is (+1/−1): HSE06 and DD-RSH-CAM put it 89% and 87% of the way up their gaps, and differ by 2% of the gap. Levels that aren't settled in r²SCAN are left out of this comparison, and may differ more. These results aren't independent: the hybrids start from r²SCAN's structures and spins, or from each other's, and try no other charge, and r²SCAN takes HSE06's band edges.", "formation_energy_from_the_elements_in_mid_gap": {"about": "The guest comes from its element at 0 K, and any atom that it replaces returns to its own, so no compound limits their chemical potentials. The Fermi level is in the middle of HSE06's gap, and each method has its own lowest charge there. The elements have r²SCAN's structures and magnetic orders in each method, but for weak moments and moves worth under 0.05 eV, and any change that r²SCAN found in a larger supercell is added in each. Unless it's noted otherwise, the r²SCAN and rev-vdW-DF2 values are VASP's, shifted by our DFT code's difference from it on single points in r²SCAN. The HSE06 value comes from the same code and supercells as its levels, with no dispersion forces. The rev-vdW-DF2 value comes from single points in VASP on r²SCAN's structures and spins, at each charge within 0.5 eV of the lowest in r²SCAN. HSE06's and rev-vdW-DF2's formation energies haven't been checked against measurements.", "r²SCAN": {"program": "VASP, shifted towards our DFT code", "charge": 1, "energy_eV": 3.59}, "HSE06": {"program": "our DFT code", "charge": 1, "energy_eV": 3.73, "by_charge_with_fermi_level_at_valence_band_top_eV": {"+1": 0.46, "−1": 12.16}}, "rev-vdW-DF2": {"program": "VASP, shifted towards our DFT code", "charge": 1, "energy_eV": 3.87}, "agreement": {"on_the_sign": "they agree", "spread_eV": 0.28, "spread_as_percent_of_the_mean_size": 8}}, "explaining_quantities": {"about": "These are for the first supercell, and the charges that came out stable, except those whose energy is only an estimate. Each functional relaxes from the last one's structure, and stops once it's predicted to gain under 8 meV more (16 in r²SCAN, after its first step), so distances may be a few hundredths of an Å off its own minimum, or still the last one's. One k-point can split bonds that should be equal, by as much as 6% for a soft centre in a narrow gap, and so a splitting of that size doesn't show a real distortion. A guest's move off its site may be false too. Orbitals are Kohn–Sham ones at the supercell's one k-point, which misses the band edges, and count from that functional's own valence-band top with no correction for the cell's charge, so they aren't transition levels. The nearest atoms needn't all be bonded.", "host_band_edges_on_r²SCAN's_structure_with_the_mean_potentials_aligned": {"r²SCAN": {"valence_band_top_eV": 0.0, "conduction_band_bottom_eV": 5.66}, "HSE06": {"valence_band_top_eV": -0.84, "conduction_band_bottom_eV": 5.7}}, "host_static_permittivity_in_r²SCAN_principal_values": [9.8, 9.8, 9.8], "r²SCAN": {"moments_and_shares": "within VASP's atomic spheres", "nearest_atoms_of_the_replaced_atom_Å": {"O": [2.1, 2.1, 2.1, 2.1, 2.1, 2.1]}, "by_charge": {"+1": {"nearest_atoms_Å": {"O": [2.15, 2.15, 2.15, 2.15, 2.15, 2.15]}, "guest_off_its_site_Å": 0.0, "largest_move_of_a_host_atom_Å": 0.06, "the_cell's_moment_μB": 0, "highest_filled_orbital": {"eV": -0.23, "percent_on_the_guest": 0}, "lowest_empty_orbital": {"eV": 5.59, "percent_on_the_guest": 28}}, "0": {"is_settled": false, "nearest_atoms_Å": {"O": [2.26, 2.26, 2.26, 2.26, 2.26, 2.26]}, "guest_off_its_site_Å": 0.0, "largest_move_of_a_host_atom_Å": 0.16, "percent_of_the_trapped_carrier_on_the_guest": 41}}}, "HSE06": {"moments_and_shares": "Hirshfeld's and Voronoi's, in our DFT code", "nearest_atoms_of_the_replaced_atom_Å": {"O": [2.1, 2.1, 2.1, 2.1, 2.1, 2.1]}, "by_charge": {"+1": {"nearest_atoms_Å": {"O": [2.14, 2.14, 2.14, 2.14, 2.14, 2.14]}, "guest_off_its_site_Å": 0.0, "largest_move_of_a_host_atom_Å": 0.06, "the_cell's_moment_μB": 0, "highest_filled_orbital": {"eV": -0.24, "percent_on_the_guest": 0}, "lowest_empty_orbital": {"eV": 6.66, "percent_on_the_guest": 14}}, "-1": {"nearest_atoms_Å": {"O": [2.35, 2.35, 2.35, 2.35, 2.35, 2.35]}, "guest_off_its_site_Å": 0.0, "largest_move_of_a_host_atom_Å": 0.25, "the_cell's_moment_μB": 0, "highest_filled_orbital": {"eV": 4.92, "percent_on_the_guest": 32}, "lowest_empty_orbital": {"eV": 7.6, "percent_on_the_guest": 4}}}}, "DD-RSH-CAM": {"moments_and_shares": "Hirshfeld's and Voronoi's, in our DFT code", "nearest_atoms_of_the_replaced_atom_Å": {"O": [2.1, 2.1, 2.1, 2.1, 2.1, 2.1]}, "by_charge": {"+1": {"nearest_atoms_Å": {"O": [2.13, 2.13, 2.13, 2.13, 2.13, 2.13]}, "guest_off_its_site_Å": 0.0, "largest_move_of_a_host_atom_Å": 0.06, "the_cell's_moment_μB": 0, "highest_filled_orbital": {"eV": -0.25, "percent_on_the_guest": 0}, "lowest_empty_orbital": {"eV": 8.8, "percent_on_the_guest": 11}}, "-1": {"nearest_atoms_Å": {"O": [2.35, 2.35, 2.35, 2.35, 2.35, 2.36]}, "guest_off_its_site_Å": 0.0, "largest_move_of_a_host_atom_Å": 0.25, "the_cell's_moment_μB": 0, "highest_filled_orbital": {"eV": 5.62, "percent_on_the_guest": 34}, "lowest_empty_orbital": {"eV": 9.65, "percent_on_the_guest": 4}}}}}, "structure": {"host": {"relaxed_in": "r²SCAN", "relaxed_by": "our DFT code", "cell": {"a": 4.204}, "sites": [["Mg", "4a", 0, 0, 0], ["O", "4b", 0.5, 0.5, 0.5]], "starting_structure": "a measured one from the Crystallography Open Database"}, "defect_in_r²SCAN": {"supercell_vectors_Å": [[-6.306, 4.204, 6.306], [-6.306, -6.306, 4.204], [6.306, 4.204, 6.306]], "the_16_nearest_atoms_from_the_guest_by_charge_Å": {"+1": [["O", 0.0, 0.0, 2.15], ["O", -2.15, 0.0, 0.0], ["O", 0.0, 2.15, 0.0], ["O", 2.15, 0.0, 0.0], ["O", 0.0, -2.15, 0.0], ["O", 0.0, 0.0, -2.15], ["Mg", 0.0, 2.14, 2.14], ["Mg", 0.0, -2.14, 2.14], ["Mg", 0.0, 2.14, -2.14], ["Mg", 0.0, -2.14, -2.14], ["Mg", -2.14, 0.0, 2.14], ["Mg", 2.14, 2.14, 0.0], ["Mg", 2.14, -2.14, 0.0], ["Mg", 2.14, 0.0, 2.14], ["Mg", -2.14, 2.14, 0.0], ["Mg", -2.14, -2.14, 0.0]], "0, not settled": [["O", 0.0, 0.0, 2.26], ["O", 0.0, 2.26, 0.0], ["O", 0.0, 0.0, -2.26], ["O", 0.0, -2.26, 0.0], ["O", -2.26, 0.0, 0.0], ["O", 2.26, 0.0, 0.0], ["Mg", 0.0, 2.13, 2.13], ["Mg", 0.0, -2.13, 2.13], ["Mg", 0.0, 2.13, -2.13], ["Mg", 0.0, -2.13, -2.13], ["Mg", 2.13, 2.13, 0.0], ["Mg", 2.13, 0.0, 2.13], ["Mg", -2.13, 0.0, 2.13], ["Mg", 2.13, -2.13, 0.0], ["Mg", -2.13, 2.13, 0.0], ["Mg", -2.13, -2.13, 0.0]]}}}, "notes": {"on all the methods": ["Charges from +1 to −1 were calculated, in a supercell of 78 atoms whose images lie 9.9 Å apart. There, at one mean-value k-point, away from Γ, VASP relaxed 17 defect structures with PBEsol, and then, with r²SCAN, the best at each charge that the defect held. A relaxation stops, often at its first step in the second functional, once it is predicted to gain under 4 meV more in the first or 8 meV in the second (16 after its first step), and that gain is counted. One that runs out of steps may have up to 50 meV left. The size correction (after Kumagai and Oba) uses a static permittivity of 9.8. Of the structures in PBEsol, 8 began from random distortions, at charges of +1 and −1. Where PBEsol left other forms near the best there, the lowest few were relaxed in r²SCAN too. That stage found no clearly lower state that is counted.", "Only the nearest neighbours are listed, so longer bonds may be left out.", "Every value leaves out spin–orbit coupling, which in r²SCAN hardly changes the host's gap.", "The host was relaxed with its symmetry kept. On a coarser k-mesh that both codes took, VASP's gap with the supercell's PAW files differs from our DFT code's in HSE06 by −0.033 eV (−0.5%), and in DD-RSH-CAM by −0.105 eV (−1.2%). The conduction-band bottom is set by our DFT code's gap, so depths below it from VASP's cells would change by as much against VASP's own.", "DD-RSH-CAM's share of exact exchange comes from the electronic permittivity in r²SCAN, and wasn't made self-consistent. Fitted to the screening in the random-phase approximation on r²SCAN's bands, its inverse range is 1.47 Å⁻¹.", "The search can still miss a lower structure. In 91 settled defects of a random sample, twelve further random starting structures at each charge that they held lowered the least energy at some Fermi level by over 0.1 eV in 11, in r²SCAN's first supercell. The median of those falls was 0.4 eV (17% of the gap), and the largest 1.9 eV. Counting unstable charges too, 27 of 424 states fell by over 0.1 eV. This record's values include no such further random structures.", "To scale any error here, 0.1 eV is 1.5% of this crystal's gap in HSE06. The tests and other runs of ours that the methods' notes cite mostly used earlier builds of the programs."], "on r²SCAN": ["Aligned by the mean electrostatic potential, HSE06's valence-band top lies 0.84 eV below r²SCAN's, and its conduction-band bottom 0.04 eV above r²SCAN's, whose gap is 5.66 eV with the supercell's settings. Unless it is said below, a deep level stays put while those edges move, so its depth changes by that edge's shift.", "With r²SCAN, VASP also relaxed the states that are stable or nearly so in a larger supercell, of 160 atoms whose images lie 12.6 Å apart, and corrected them likewise. That changed their energies by −0.03 eV at +1 and 0.00 eV at 0 with the electron trapped. The results include those changes, while the structures and the relaxation that follows a capture are the first cell's. Any other charge takes the change of the nearest one that was repeated without a trapped carrier. Counting from the valence-band top, the first cell alone gave (+1/0) at 4.86 eV. Not all of that is settled.", "It isn't known whether the defect can turn negative.", "At a charge of +1, it has 6 O at 2.15 Å, where Mg had 6 O at 2.10 Å. At a charge of 0 the defect has the localised electron. 41% of its orbital is on one In, with 48% in all on six O nearby. The In's 6 bonds to O, of 2.15 Å, lengthen by 0.11 Å.", "The following capture's numbers are only for information, and aren't settled, since the energy of one of its two charges isn't. At a charge of 0 the defect can capture a hole from the valence-band top, which frees 4.88 eV. The atoms then move, by 1.2 amu^½ Å in mass-weighted distance, and give 1.43 eV to phonons, so the emission peaks at 3.45 eV. Of that relaxation, 0.50 eV is the correction for the cell's size, mostly for the ions' polarisation beyond it. The motion and its forces are only those within the cell. By the forces that set off that motion, the phonons' mean energy is 76 meV, and so the Huang–Rhys factor is 19. That makes the band 0.78 eV wide at half its height in the cold, and 0.82 eV at 300 K. The two states' parabolas cross 2.1 eV up, which is the classical barrier to capture without light. Any error in HSE06's gap passes into these energies.", "At a charge of 0 the electron is loosely trapped. In our tests such ones came out up to 1.1 eV deeper than in HSE06, so that charge's energy and levels aren't settled.", "These numbers aren't settled, and are only for information. With the Fermi level at the valence-band top, the formation energy came out at 2.35 eV at a charge of 0. A localised carrier's energy is from an orbital of the distorted cell without it, and moves with its band edge from r²SCAN to HSE06. Counted from the valence-band top, the runs put the level (+1/0) at 4.88 eV.", "O₂ is taken as no richer than at 1000 K and 1 bar, and all else is at 0 K. With the Fermi level less than 2.53 eV above the valence-band top its energy is below zero, so it would form until it had pushed the Fermi level back.", "HSE06 often makes so wide a gap too narrow, by a few tenths of an eV or, in the widest, by over 2 eV, so levels may lie further from one edge or both than is given, and one just inside the true gap may be missed. The edges' error also passes into the formation energies of charged states, and of those with a shallow or localised carrier.", "The chemical potentials rest on energies at 0 K in r²SCAN, by our DFT code, of the elements, the host and any competing phases, each relaxed within its symmetry and searched for lower magnetic states in small cells. Those phases were picked from lists of known and predicted crystals by earlier calculations and learned potentials' estimates, so one may have been missed. Unmeasured cells that seem to be only the host with a little of the guest weren't counted.", "The formation energy depends only on the difference between the two chemical potentials, and other pairs may give the same.", "The potentials depend on a compound of which our lists have no measured structure. If it isn't really so stable, the defect would usually cost less."], "on HSE06": ["Our DFT code then relaxed the perfect cell and four of the defect's structures in HSE06, on the same lattice. The perfect cell's atoms hardly moved. The valence-band top is the perfect cell's highest level, moved by HSE06's step from its k-point to the true top, and the gap of 6.5 eV is HSE06's by our DFT code.", "At each structure's end our DFT code searched for a lower electronic state, with the net spin free. The atoms were held in that search, so it can miss a state that is lower only once they have moved. For the states that count it found none more than 0.03 eV lower.", "With r²SCAN, VASP also relaxed the states that are stable or nearly so in a larger supercell, of 160 atoms whose images lie 12.6 Å apart, and corrected them likewise. That changed their energies by −0.03 eV at +1 and 0.00 eV at 0. HSE06 wasn't run in that cell, and its energies at those charges are given the same changes. Any other charge takes the change of the nearest one that was repeated without a trapped carrier. Where its own electron is spread and not trapped, that state takes the change of the one without it.", "As the Fermi level rises through the gap, the defect's charge goes from +1 to −1. (+1/−1) lies 5.85 eV above the valence-band top and 0.69 eV below the conduction-band bottom. It takes more than one electron at once, but there the charge 0 lies 0.02 eV higher, so near that a negative U isn't shown.", "Counting from the valence-band top, the study from r²SCAN's energies, in the same gap, has (+1/0) at 4.88 eV. That study's energy at a charge of 0 isn't plain r²SCAN's, whose self-interaction tends to spread a carrier. The trapped electron's energy is taken from its orbital, as calculated in the same structure without that carrier. Not all of that study's levels are settled.", "At a charge of +1, it has 6 O at 2.14 Å, where Mg had 6 O at 2.10 Å. At a charge of −1, it has 6 O at 2.35 Å, where Mg had 6 O at 2.10 Å.", "The defect's own relaxation in HSE06 gained 0.01 eV at +1, 0.01 eV at 0 and 0.01 eV at −1. With self-interaction taken out, the study in r²SCAN traps an electron 1.66 eV from the conduction-band bottom, at a charge of 0. Methods can differ by half an eV or more on such a carrier, even on one structure.", "The following capture's numbers are only for information, and aren't settled, since one of its two states isn't counted as stable. At a charge of −1 the defect can capture a hole from the valence-band top, which frees 5.83 eV. The atoms then move, by 1.2 amu^½ Å in mass-weighted distance, and give 1.19 eV to phonons, so the emission peaks at 4.64 eV. Of that relaxation, 0.50 eV is the correction for the cell's size, mostly for the ions' polarisation beyond it. The motion and its forces are only those within the cell. By the forces that set off that motion, the phonons' mean energy is 75 meV, and so the Huang–Rhys factor is 16. That makes the band 0.70 eV wide at half its height in the cold, and 0.74 eV at 300 K. The two states' parabolas cross 4.5 eV up, which is the classical barrier to capture without light. Any error in HSE06's gap passes into these energies. This capture is at the level (0/−1), 5.83 eV above the valence-band top and 0.71 eV below the conduction-band bottom. That isn't among the levels above, since the state at a charge of 0 misses being stable by 0.02 eV where it comes nearest. In that state, with one unpaired electron and 31% of the atoms' spin on one In, it has 6 O at 2.24 Å, where Mg had 6 O at 2.10 Å.", "No starting structure put a second electron into the first one's distortion, so a state with two may lie lower than any here, which would deepen its level or add one.", "HSE06 often makes so wide a gap too narrow, by a few tenths of an eV or, in the widest, by over 2 eV, so levels may lie further from one edge or both than is given, and one just inside the true gap may be missed."], "on DD-RSH-CAM": ["Our DFT code then relaxed the perfect cell and four of the defect's structures in DD-RSH-CAM, on the same lattice. The perfect cell's atoms hardly moved. The valence-band top is the perfect cell's highest level, moved by DD-RSH-CAM's step from its k-point to the true top, and the gap of 8.5 eV is DD-RSH-CAM's by our DFT code. DD-RSH-CAM's share of exact exchange falls from 100% at short range to 33% at long range, which is the inverse of the crystal's electronic permittivity, and is half way between at 0.3 Å.", "At each structure's end our DFT code searched for a lower electronic state, with the net spin free. The atoms were held in that search, so it can miss a state that is lower only once they have moved. For the states that count it found none more than 0.03 eV lower.", "With r²SCAN, VASP also relaxed the states that are stable or nearly so in a larger supercell, of 160 atoms whose images lie 12.6 Å apart, and corrected them likewise. That changed their energies by −0.03 eV at +1 and 0.00 eV at 0. DD-RSH-CAM wasn't run in that cell, and its energies at those charges are given the same changes. Any other charge takes the change of the nearest one that was repeated without a trapped carrier. Where its own electron is spread and not trapped, that state takes the change of the one without it.", "As the Fermi level rises through the gap, the defect's charge goes from +1 to −1. (+1/−1) lies 7.39 eV above the valence-band top and 1.14 eV below the conduction-band bottom. It takes more than one electron at once, but there the charge 0 lies 0.06 eV higher, so near that a negative U isn't shown.", "Counting from the valence-band top, the study from r²SCAN's energies, in HSE06's gap of 6.5 eV, has (+1/0) at 4.88 eV. That puts (+1/0) 1.66 eV below HSE06's conduction-band bottom. That study's energy at a charge of 0 isn't plain r²SCAN's, whose self-interaction tends to spread a carrier. The trapped electron's energy is taken from its orbital, as calculated in the same structure without that carrier. Not all of that study's levels are settled.", "At a charge of +1, it has 6 O at 2.13 Å, where Mg had 6 O at 2.10 Å. At a charge of −1, it has 6 O at 2.35 Å, where Mg had 6 O at 2.10 Å.", "The defect's own relaxation in DD-RSH-CAM gained 0.02 eV at +1, 0.02 eV at 0 and 0.02 eV at −1. With self-interaction taken out, the study in r²SCAN traps an electron 1.66 eV from the conduction-band bottom, at a charge of 0. Methods can differ by half an eV or more on such a carrier, even on one structure.", "The following capture's numbers are only for information, and aren't settled, since one of its two states isn't counted as stable. At a charge of −1 the defect can capture a hole from the valence-band top, which frees 7.33 eV. The atoms then move, by 1.2 amu^½ Å in mass-weighted distance, and give 1.27 eV to phonons, so the emission peaks at 6.06 eV. Of that relaxation, 0.51 eV is the correction for the cell's size, mostly for the ions' polarisation beyond it. The motion and its forces are only those within the cell. By the forces that set off that motion, the phonons' mean energy is 76 meV, and so the Huang–Rhys factor is 17. That makes the band 0.73 eV wide at half its height in the cold, and 0.77 eV at 300 K. The two states' parabolas cross 7.2 eV up, which is the classical barrier to capture without light. Any error in DD-RSH-CAM's gap passes into these energies. This capture is at the level (0/−1), 7.33 eV above the valence-band top and 1.20 eV below the conduction-band bottom. That isn't among the levels above, since the state at a charge of 0 misses being stable by 0.06 eV where it comes nearest. In that state, with one unpaired electron and 31% of the atoms' spin on one In, it has 6 O at 2.24 Å, where Mg had 6 O at 2.10 Å.", "No starting structure put a second electron into the first one's distortion, so a state with two may lie lower than any here, which would deepen its level or add one.", "In our tests on oxides of Zn, Cd or main-group metals, DD-RSH-CAM's gap was usually wider than the measured one, in nine of them by 0.7 eV on average. So this gap may be too wide, and levels may lie nearer one edge or both than is given."]}, "run_times": ["HSE06 single point, with a search for lower states, in our DFT code (78 atoms): 170 s on 8 vCPUs (AMD EPYC).", "HSE06 relaxation, with a search for lower states, in our DFT code (78 atoms): 87 s on 8 vCPUs (AMD EPYC).", "HSE06 band edges of the host in our DFT code (2 atoms): 5 s on 16 vCPUs (AMD EPYC).", "HSE06 relaxation, with a search for lower states, in our DFT code, 4 runs (78 atoms): 13 to 16 s each on one H200.", "DD-RSH-CAM single point, with a search for lower states, in our DFT code (78 atoms): 275 s on 8 vCPUs (AMD EPYC).", "DD-RSH-CAM relaxation, with a search for lower states, in our DFT code (78 atoms): 150 s on 8 vCPUs (AMD EPYC).", "DD-RSH-CAM band edges of the host in our DFT code (2 atoms): 6 s on 16 vCPUs (AMD EPYC).", "DD-RSH-CAM relaxation, with a search for lower states, in our DFT code, 4 runs (78 atoms): 20 to 23 s each on one H200.", "HSE06 single point, with a search for lower states, in our DFT code (78 atoms): 12 s on one H200.", "DD-RSH-CAM single point, with a search for lower states, in our DFT code (78 atoms): 17 s on one H200.", "HSE06 single point of a reference in our DFT code, 2 runs (1 to 2 atoms): 24 to 26 s each on 8 vCPUs (AMD EPYC).", "r²SCAN single point, with a search for lower states, in our DFT code, 3 runs (78 atoms): 38 to 46 s each on 8 vCPUs (AMD EPYC).", "r²SCAN single point of a reference in our DFT code, 2 runs (1 to 2 atoms): 4 s each on 8 vCPUs (AMD EPYC)."]}